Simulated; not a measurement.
{"formula": "PtCuAu", "space_group": "Cmcm", "property": "plasma frequency and Fermi velocity", "method": {"name": "r²SCAN", "program": "The DFT code and BoltzTraP2 26.3.1", "known_error": "In our tests on 28 metals, its plasma frequencies missed the measured ones by 13% in the median and were mostly too high, most of all in the magnets Fe and FeSn, at 1.7 and 2.6 times the measured."}, "notes": ["BoltzTraP2 interpolated the bands from 961 irreducible k-points. The sums over the Fermi surface are at 300 K, without spin–orbit coupling. The plasma frequency is Drude's, unscreened. All electrons are taken to have one mean free path λ, which isn't calculated. Correlations that make electrons heavier are left out."], "structure": {"cell": {"a": 3.754, "b": 11.889, "c": 4}, "sites": [["Pt", "4c", 0, 0.2467, 0.25], ["Cu", "4c", 0, 0.589, 0.25], ["Au", "4c", 0, 0.9208, 0.25]], "relaxed_in": "r²SCAN", "starting_structure": "a calculated one from the Alexandria database"}, "values": {"plasma_frequency_eV": 6.37, "rms_fermi_velocity_1e5_m_per_s": 7.39, "resistivity_times_mean_free_path_1e-16_ohm_m2": 9.59, "lowest_plasma_frequency_eV": 6.12, "highest_plasma_frequency_eV": 6.67, "resistivity_times_mean_free_path_along_best_axis_1e-16_ohm_m2": 8.71, "resistivity_times_mean_free_path_along_worst_axis_1e-16_ohm_m2": 10.5}, "ground_state": {"method": "r²SCAN", "program": "dft", "energy_above_hull_meV_per_atom": 63, "magnetic_order": "none"}, "notes_on_the_results": {"notes": ["The plasma frequency is 6.67 eV along c, 6.30 along a and 6.12 along b, with a root mean square of 6.37. On their own k-mesh, these sums have 0.42 states per eV and atom at the Fermi level.", "The resistivity times λ is 8.71 × 10⁻¹⁶ Ω m² along c, 9.75 along a and 10.5 along b, with a harmonic mean of 9.59."]}, "run_times": {"this_property": ["r²SCAN single point with band energies, 3 runs (6 atoms, 480 k-points): from 33 s (bands at 149 k-points) to 42 s (bands at 320 k-points) on 4 vCPUs (Intel Xeon), summing to 1.9 min.", "r²SCAN single point with band energies, 2 runs (6 atoms, 480 k-points): 10 s (bands at 961 k-points) and 11 s (bands at 375 k-points) on 16 vCPUs (Intel Xeon).", "BoltzTraP2, band interpolation and Boltzmann transport, 3 runs (6 atoms, 5 bands): from 10 s (149 irreducible k-points) to 15 s (375 irreducible k-points) on 4 vCPUs (AMD EPYC), summing to 38 s.", "Together these used 16 vCPU-minutes."]}}